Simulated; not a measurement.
{"formula": "K4V2O7", "space_group": "C2/m", "property": "Bader charges", "method": {"name": "r²SCAN, with Bader's analysis of the density", "program": "our DFT code", "known_error": "In our tests on over 100 crystals, our DFT code's and VASP's mean charges of an element differed by 0.01 e in the median, and by about 0.3 e at most, in perchlorates, where our DFT code's match a calculation with all the electrons."}, "notes": ["Sites are numbered by element in the order of the structure's list, and are given only where an element's atoms differ by 0.05 e or more.", "A Bader charge is not an oxidation state: in a salt it's usually smaller, and in an alloy it also counts how the atoms share the space.", "Our own script averages the atoms' charges, and gives any maximum of the density on a bond between two like atoms of a non-metal or metalloid to those atoms.", "The remaining notes are on the crystal's structure and ground state.", "In a chromate or an alkali metal's vanadate, the gap in r²SCAN can be too wide, as four were by 15 to 23% in our tests."], "values": {"mean_charges_e": {"K": 0.87, "V": 2.22, "O": -1.13}, "charges_of_unlike_sites_e": {"O1": -1.22, "O2": -1.12, "O3": -1.12}, "mean_basin_volumes_Å3": {"K": 19.9, "V": 7.7, "O": 18.7}}, "structure": {"cell": {"a": 10.324, "b": 6.2, "c": 7.211, "beta": 102.11}, "sites": [["K", "2a", 0, 0, 0], ["K", "2c", 0, 0, 0.5], ["K", "4i", 0.3236, 0, 0.3011], ["V", "4i", 0.3624, 0, 0.7975], ["O", "2b", 0, 0.5, 0], ["O", "4i", 0.2139, 0, 0.8587], ["O", "8j", 0.1198, 0.2781, 0.3289]], "relaxed_in": "r²SCAN", "starting_structure": "a calculated one from the Materials Project"}, "ground_state": {"method": "r²SCAN", "program": "our DFT code", "energy_above_hull_meV_per_atom": 0, "magnetic_order": "none"}, "run_times": {"this_property": ["Our DFT code, r²SCAN single point with Bader charges (13 atoms, 180 k-points): 21 s on 4 vCPUs (AMD EPYC)."]}}